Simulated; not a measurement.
{"formula": "Sr2InGaS5", "space_group": "Cmc2_1", "property": "spontaneous polarisation and its reversal", "method": {"name": "r²SCAN, by the Berry phase along a path from a relaxed non-polar structure, at 0 K", "program": "The DFT code, with our own scripts for that structure, the path, the branch and the barrier", "known_error": "In our tests on 22 ferroelectric phases, the polarisation at 0 K was typically 28% from the one measured at finite temperature and usually too high, by half or more in all five with barriers under 5 meV per atom. At worst it was 6.6 times the measured one in SrBi₂Ta₂O₉ and 3.5 times in Sn₂P₂S₆, or 1.9 and 2.3 times other published values, which we took up only after seeing those misses. No measurement tests the barrier or the field."}, "notes": ["The polarisation is the change from the reference, a non-polar structure halfway to the reversed crystal, on the one branch that the Berry phase follows over 6 points of a path from there to the crystal, which are interpolated and not relaxed. It is the charge that this route carries, and one that moves other atoms, or turns whole molecules, can give another size or the opposite sign.", "The reference was relaxed with its symmetry held, and is given with its own axes, origin and order of sites.", "The ideal field comes from the path's steepest slope of the energy against the polarisation, with the whole crystal turning over at once. Real crystals switch at far lower fields, by moving the walls between domains, if they don't break down first.", "Of three far references that were found, DFT was given only the two that a learned potential, PET-OMat, chose after relaxing each itself. No value here is the potential's.", "References were sought only in the crystal's primitive cell. An antipolar order that needs a larger cell wasn't tried, and could lie far lower, even below the crystal.", "The remaining notes are on the crystal's structure and ground state.", "The gap in r²SCAN is typically 20 to 30% too narrow, by our tests."], "caution": "Some of these results are doubtful; see the notes after them.", "structure": {"cell": {"a": 3.868, "b": 18.013, "c": 12.096}, "sites": [["Sr", "4a", 0, 0.1134, 0], ["Sr", "4a", 0, 0.1227, 0.3698], ["In", "4a", 0, 0.2186, 0.6521], ["Ga", "4a", 0, 0.4399, 0.2379], ["S", "4a", 0, 0.0471, 0.6324], ["S", "4a", 0, 0.2854, 0.0081], ["S", "4a", 0, 0.3171, 0.2971], ["S", "4a", 0, 0.3557, 0.6814], ["S", "4a", 0, 0.4979, 0.4005]], "relaxed_in": "r²SCAN", "starting_structure": "a calculated one from the Alexandria database"}, "values": {"spontaneous_polarisation_μC_per_cm2": 35.7, "switching_barrier_upper_bound_meV_per_atom": 156, "polar_well_depth_upper_bound_meV_per_atom": 147, "ideal_switching_field_upper_bound_MV_per_cm": 71.8, "its_components_along_the_axes_μC_per_cm2": {"c": 35.6}, "quanta_between_branches_μC_per_cm2": {"c": 46.0}, "shifts_along_the_polarisation_Å": {"Sr1": 0.37, "Sr2": 0.38, "In": -0.02, "Ga": 1.02, "S1": -0.26, "S2": -0.11, "S3": 0.08, "S4": 0.33, "S5": -0.04}, "reference_band_gap_eV": 0.37, "reference_energy_above_the_crystal_meV_per_atom": 147, "reference_structure": {"space_group": "Cmcm", "cell": {"a": 3.896, "b": 19.02, "c": 11.911}, "sites": [["Sr", "8f", 0, 0.4018, 0.0656], ["In", "4c", 0, 0.7298, 0.25], ["Ga", "4c", 0, 0.0898, 0.25], ["S", "4a", 0, 0, 0], ["S", "4c", 0, 0.5288, 0.25], ["S", "4c", 0, 0.8558, 0.25], ["S", "8f", 0, 0.1824, 0.1131]]}}, "ground_state": {"method": "r²SCAN", "program": "dft", "energy_above_hull_meV_per_atom": 20, "magnetic_order": "none"}, "notes_on_the_results": {"notes": ["The shifts of the crystal's sites run from the reference to the crystal, and are measured from the mean of the S atoms. The largest shift in any direction is 1.15 Å, of Ga.", "The path has a hump, 67% of the way from the crystal to the reference. It may be far smaller or absent on a better path, and another route could be easier. Without the hump, the barrier would be the reference's own height.", "The path has a gap at every point that was calculated.", "The search went on to far references, which take a large shear, or a shift of over 1.2 Å for some atom or 0.56 Å as a root mean square. Their paths' values are printed only for comparison, since a real crystal may well not switch by so long a route.", "A far one, in space group Cmcm, lies 155 meV per atom above the crystal. Its unrelaxed path's barrier is 437 meV per atom, and it carries 56.3 μC/cm².", "A far one, in space group C2/c, lies 282 meV per atom above the crystal. It gives no firm polarisation, since it has no gap, or one under 0.15 eV, in r²SCAN (whose gaps are usually too narrow). Followed across the little gap that is left, its path gives a polarisation of 56.3 μC/cm² along −c and a barrier of at most 296 meV per atom, which are too unsure to be given as values."]}, "run_times": {"this_property": ["r²SCAN relaxation (18 atoms, 24 k-points, 12 steps): 56 s on 4 vCPUs (AMD EPYC).", "r²SCAN relaxation, 5 runs (18 atoms): from 12 s (81 k-points, 2 steps) to 21 s (24 k-points, 15 steps) on 16 vCPUs (AMD EPYC), summing to 84 s.", "r²SCAN single point, 2 runs (18 atoms): 23 s (120 k-points) and 24 s (80 k-points) on 4 vCPUs (AMD EPYC).", "r²SCAN single point (18 atoms, 120 k-points): 13 s on 16 vCPUs (AMD EPYC).", "r²SCAN single point with band energies, 6 runs (18 atoms): from 10 s (81 k-points, bands at 21 k-points) to 25 s (81 k-points, bands at 120 k-points) on 16 vCPUs (AMD EPYC), summing to 98 s.", "r²SCAN single point with band energies, 2 runs (18 atoms): 22 s (80 k-points, bands at 8 k-points) and 27 s (81 k-points, bands at 10 k-points) on 4 vCPUs (AMD EPYC).", "r²SCAN single point with Berry-phase polarisation, 27 runs (18 atoms): from 12 s (147 k-points) to 35 s (256 k-points) on 16 vCPUs (AMD EPYC), summing to 9.5 min.", "The learned potential PET-OMat, screening of polarisation-switching paths (18 atoms, 3 paths): 28 s on 4 vCPUs (AMD EPYC).", "Together these used 3.6 vCPU-hours."]}}